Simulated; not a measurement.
{"formula": "Tl2SbSe3", "space_group": "C2/m", "property": "Mössbauer parameters", "of": {"nucleus": "121Sb"}, "method": {"name": "r²SCAN+rVV10", "program": "dft", "known_error": "In our tests its isomer shifts missed 16 measured ones by 0.5 mm/s on average, and its quadrupole couplings missed 83 measured ones of various elements, three of them Sb's, by 10% in the median."}, "notes": ["The parameters are for atoms at rest. Velocities are for the γ ray of 37.13 keV. The coupling is eQVzz, for the ground level's tabulated quadrupole moment Q of −543 mb (Stone, IAEA, INDC(NDS)-0833, 2021).", "The isomer shift is against InSb, from the density at the nucleus by a straight line that is fitted to the measured shifts of 16 sites. In our tests that line put InSb itself at +0.47 mm/s, and not at zero. How well it ranks similar crystals hasn't been tested.", "Spin–orbit coupling is left out, which can move the gradients at and beside Tl and Sb. In our tests it moved some heavy elements' by next to nothing, and Bi's in Bi₂Se₃ by over half."], "caution": "The crystal's structure or ground state is in some doubt; see the notes after the results.", "structure": {"cell": {"a": 7.172, "b": 12.399, "c": 7.905, "beta": 107.68}, "sites": [["Tl", "2a", 0, 0, 0], ["Tl", "2d", 0, 0.5, 0.5], ["Tl", "4g", 0, 0.333, 0], ["Sb", "4h", 0, 0.1669, 0.5], ["Se", "4i", 0.2386, 0, 0.7166], ["Se", "8j", 0.2389, 0.3335, 0.7154]], "relaxed_in": "r²SCAN+rVV10", "starting_structure": "a calculated one from the Alexandria database"}, "values": {"sites": {"Sb": {"isomer_shift_mm_per_s": -7.72, "quadrupole_coupling_mm_per_s": -0.35, "Vzz_1e21_V_per_m2": 0.8, "asymmetry": 0.1, "Vzz_axis": "at 46° to its shortest bond (to Se)"}}}, "ground_state": {"method": "r²SCAN+rVV10", "program": "dft", "energy_above_hull_meV_per_atom": 21, "magnetic_order": "none"}, "notes_on_the_results": {"notes": ["By Löwdin's projections, Sb's valence shell holds 1.93 s and 2.41 p electrons, of which the p orbital along the axis of Vzz holds 0.80 electrons, and the two across it 0.81 each on average. These counts move charge from anions to cations, so they compare only between sites with like neighbours, and to about 0.03 electron. In our tests an imbalance of under 0.2 electron followed the gradient poorly. In a few test crystals an s electron was worth about −19 mm/s of shift, and a p electron +1.", "The remaining notes are on the crystal's structure and ground state.", "The ground state's bands, in r²SCAN+rVV10, touch or overlap only slightly, and that functional can close a real gap."]}, "run_times": {"this_property": ["r²SCAN+rVV10 single point with electric field gradients (12 atoms, 135 k-points): 20 s on 16 vCPUs (Intel Xeon).", "r²SCAN+rVV10 single point (12 atoms, 135 k-points): 15 s on 16 vCPUs (Intel Xeon).", "Together these used 9.3 vCPU-minutes."]}}